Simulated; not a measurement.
{"formula": "GaAl3O6", "space_group": "P-1", "property": "point defect", "of": {"defect": "interstitial Al"}, "method": {"name": "HSE06 supercell at one k-point, with the atoms relaxed from where r²SCAN left them after a search in PBEsol, and corrected for its size, with r²SCAN's changes of energy in a larger supercell of 240 atoms", "program": "VASP 6.6.1, with our DFT code for the band gap and the permittivities, and pydefect 0.10.1 for the correction", "known_error": "This sort of defect wasn't checked systematically, but donors' levels deeper than 0.1 eV were 0.3 eV from measured ones on average, and anion vacancies' 0.5 eV; those tests had no larger supercell and no relaxation in the hybrid."}, "notes": ["Charges from +3 to +1 were calculated, in a supercell of 120 atoms whose images lie 10.2 Å apart. There, at one mean-value k-point, away from Γ, VASP relaxed 44 defect structures with PBEsol, and then, with r²SCAN, the best at each charge that the defect held. A relaxation stops, often at its first step in the second functional, once it is predicted to gain under 4 meV more in the first or 8 meV in the second, and that gain is counted. One that runs out of steps may have up to 50 meV left. The size correction (after Kumagai and Oba) uses a static permittivity of 8.2 to 9.6 by axis.", "Each charge's spin was chosen in PBEsol, at a k-point that splits degenerate levels, so a higher one may be the true one. Only its likeliest places were calculated, so a lower one may have been missed. Only the nearest neighbours are listed, so longer bonds may be left out.", "The remaining notes are on the crystal's structure and ground state.", "The gap in r²SCAN is typically 20 to 30% too narrow, by our tests."], "caution": "Some of these results are doubtful; see the notes after them.", "values": {"host_band_gap_eV": 5.8, "stable_charges": null, "transition_levels": [{"charges": "+3/+1", "above_valence_band_eV": 3.97, "below_conduction_band_eV": 1.83}, {"charges": "+1/0", "above_valence_band_eV": null, "below_conduction_band_eV": null}]}, "structure": {"cell": {"a": 5.67, "b": 5.864, "c": 6.13, "alpha": 76.17, "beta": 76.28, "gamma": 89.99}, "sites": [["Ga", "2i", 0.2041, 0.2051, 0.181], ["Al", "2i", 0.2035, 0.7043, 0.1822], ["Al", "2i", 0.3173, 0.0799, 0.6822], ["Al", "2i", 0.3179, 0.579, 0.6813], ["O", "2i", 0.1093, 0.3299, 0.6803], ["O", "2i", 0.1165, 0.8329, 0.6678], ["O", "2i", 0.2577, 0.5078, 0.003], ["O", "2i", 0.2586, 0.9907, 0.0034], ["O", "2i", 0.433, 0.6613, 0.3453], ["O", "2i", 0.4389, 0.1643, 0.3518]], "relaxed_in": "r²SCAN", "starting_structure": "an ordered model of a disordered alloy, made by putting other elements into a structure from the Materials Project or the Crystallography Open Database and relaxing it with the learned potential PET-OMat"}, "ground_state": {"method": "r²SCAN", "program": "our DFT code", "energy_above_hull_meV_per_atom": 12, "magnetic_order": "none"}, "notes_on_the_results": {"notes": ["VASP then relaxed the perfect cell and three of the defect's structures in HSE06, on the same lattice. The perfect cell's atoms moved by up to 0.01 Å, which gained 0.03 eV, and the defect's structures were given the same moves beforehand. The valence-band top is the perfect cell's highest level, moved by r²SCAN's step from its k-point to the true top. The gap of 5.80 eV is HSE06's by our DFT code on r²SCAN's structure, plus the 0.04 eV by which relaxing widened it at the cell's k-point.", "The study in r²SCAN has these doubts. No charge more negative than +1 was calculated. The defect may rearrange again to take more carriers, so which of those are stable isn't known. The hybrid started only from its structures, so a level beside a charge of 0 isn't settled here either.", "With r²SCAN, VASP also relaxed the states that are stable or nearly so in a larger supercell, of 240 atoms whose images lie 14.1 Å apart, and corrected them likewise. That changed their energies by +0.09 eV at +3, +0.07 eV at +2 and −0.03 eV at +1. HSE06 wasn't run in that cell, and its energies at those charges are given the same changes.", "As the Fermi level rises through the gap, the defect's charge seems to go from +3 to +1, then 0. (+3/+1) lies 3.97 eV above the valence-band top and 1.83 eV below the conduction-band bottom. It takes more than one electron at once (negative U), and there the charge +2 lies 0.22 eV higher. (+1/0) is shallow: no supercell had that charge, and a hydrogen-like model with a calculated band mass of 0.38 free-electron masses binds it by roughly 0.066 eV. No negative state was found to be stable in the gap.", "Counting from the valence-band top, the study from r²SCAN's energies, in HSE06's gap of 5.76 eV on r²SCAN's structure, has (+3/+1) at 3.93 eV; (+1/0) shallow, about 0.066 eV from the conduction-band bottom by a hydrogen-like model. Not all of that study's levels are settled.", "At a charge of +3, it has 5 O at 1.76 to 2.13 Å, and one Ga atom has moved 1.6 Å away from it. At a charge of +1, it has 4 O at 1.78 to 1.92 Å, and one Ga atom has moved 1.5 Å away from it.", "The defect's own relaxation in HSE06 gained 0.16 eV at +3, 0.04 eV at +2 and 0.05 eV at +1.", "The following capture's numbers are only for information, and aren't settled, since one of its two states isn't counted as stable. At a charge of +1 the defect can capture a hole from the valence-band top, which frees 3.75 eV. The atoms then move, by 2.3 amu^½ Å in mass-weighted distance, and give 1.52 eV to phonons, so the emission peaks at 2.23 eV. Of that relaxation, 0.39 eV is the correction for the cell's size, mostly for the ions' polarisation beyond it. The motion and its forces are only those within the cell. By the forces that set off that motion, the phonons' mean energy is 84 meV, and so the Huang–Rhys factor is 18. That makes the band 0.84 eV wide at half its height in the cold, and 0.88 eV at 300 K. The two states' parabolas cross 0.82 eV up, which is the classical barrier to capture without light. Any error in HSE06's gap passes into these energies. This capture is at the level (+2/+1), 3.75 eV above the valence-band top and 2.05 eV below the conduction-band bottom. That isn't among the levels above, since the state at a charge of +2 misses being stable by 0.22 eV where it comes nearest. In that state, with one unpaired electron and 47% of the atoms' spin on one Ga, it has 6 O at 1.78 to 2.13 Å, and one Ga atom has moved 1.4 Å away from it.", "No run was made at a charge of 0, so a deeper state there isn't ruled out. No run was made at a negative charge, since the search stops where PBEsol shows no level of the defect's own for more electrons, so such a state isn't ruled out. No search was made for a distortion that traps its electron on the host's atoms, and one so light is taken to stay free.", "HSE06 often makes so wide a gap too narrow, by a few tenths of an eV or, in the widest, by over 2 eV, so levels may lie further from one edge or both than is given, and one just inside the true gap may be missed."]}, "run_times": {"this_property": ["Our DFT code, r²SCAN single point (20 atoms, 48 k-points): 9 s on 4 vCPUs (Intel Xeon 6975P-C).", "Our DFT code, HSE06 single point with band energies (20 atoms, 36 k-points, bands at 6 k-points): 82 s on 16 vCPUs (AMD EPYC).", "Our DFT code, r²SCAN single point with band energies (20 atoms, 100 k-points, bands at 4 k-points): 10 s on 4 vCPUs (AMD EPYC 9R45).", "Our DFT code, r²SCAN DFPT Γ-point phonons, permittivity and Born charges with their ground state (20 atoms, 48 k-points, further k-points of its own for the field's response): 4 s on one H100 GPU.", "pydefect, finite-size charge corrections, 56 runs: 2 to 3 s each on 4 vCPUs, summing to 2.3 min.", "Its runs, timed or not, include those on the perfect crystal, and the semilocal search for the defect's structures."]}}